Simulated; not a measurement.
{"formula": "KGdMnS3", "space_group": "Cmcm", "property": "Mössbauer parameters", "of": {"nucleus": "155Gd"}, "method": {"name": "r²SCAN+rVV10", "program": "dft", "known_error": "In our tests its isomer shifts missed 17 measured ones by 0.02 mm/s on average, of a range of 0.7."}, "notes": ["The parameters are for atoms at rest. Velocities are for the γ ray of 86.5 keV. The coupling is eQVzz, for the ground level's tabulated quadrupole moment Q of +1270 mb (Stone, IAEA, INDC(NDS)-0833, 2021).", "The isomer shift is against a source in SmPd₃, from the density at the nucleus by a straight line that is fitted to the measured shifts of 17 sites. Thirteen of those sites are in closely related silicides, and none is in an oxide. In our tests on three metals, Vzz was 0.4 to 1.6 times the measured one.", "Spin–orbit coupling is left out, which can move the gradients at and beside Gd. In our tests it moved some heavy elements' by next to nothing, and Bi's in Bi₂Se₃ by over half.", "The gradients are those of the magnetic state, whose order, uneven filling of the orbitals or slight distortion can give a site a gradient or an asymmetry that the structure's symmetry forbids.", "The remaining notes are on the crystal's structure and ground state.", "Without a U, the gap in r²SCAN+rVV10 of a compound with moments on an open d shell can be several times too narrow.", "r²SCAN+rVV10 can choose the wrong magnetic order, or give one to a crystal that really has none."], "values": {"sites": {"Gd": {"isomer_shift_mm_per_s": 0.51, "quadrupole_coupling_mm_per_s": 4.38, "Vzz_1e21_V_per_m2": 9.95, "asymmetry": 0.44, "Vzz_axis": "at 79° to its shortest bond (to S)"}}}, "structure": {"cell": {"a": 4.034, "b": 13.836, "c": 10.714}, "sites": [["K", "4c", 0, 0.2575, 0.25], ["Gd", "4a", 0, 0, 0], ["Mn", "4c", 0, 0.5366, 0.25], ["S", "4c", 0, 0.9391, 0.25], ["S", "8f", 0, 0.3728, 0.5655]], "relaxed_in": "r²SCAN+rVV10", "starting_structure": "a calculated one from the Open Quantum Materials Database"}, "ground_state": {"method": "r²SCAN+rVV10", "program": "dft", "energy_above_hull_meV_per_atom": 36, "magnetic_order": "antiferromagnetic"}, "notes_on_the_results": {"notes": ["No hyperfine field is given, since in our tests at Eu and Gd its contact part was 3 to 8 times the whole measured field."]}, "run_times": {"this_property": ["r²SCAN+rVV10 single point with electric field gradients (24 atoms, 72 k-points, spin-polarised): 2.6 min on 16 vCPUs (Intel Xeon)."]}}